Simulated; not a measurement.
{"material": "RuAl(110) on WSi₂(001) (molybdenum disilicide structure)", "family": "metal films on ceramics with which they would react", "design": {"metal": "RuAl(110)", "substrate": "WSi2(001)"}, "interface": "RuAl(110) on WSi₂(001) (molybdenum disilicide structure)", "metal_structure": "caesium chloride", "model": "A clean film on a clean face, at 0 K. It is strained to a common cell with at least six of its atoms to a layer, and never to a smaller one or a multiple of that, even where the two lattices match, so it usually meets the face at many different sites. The work of adhesion is the work to part them, or twice the metal's surface energy if that is less. The contact angle follows from it by the Young–Dupré equation.", "method": "r²SCAN+rVV10 with PAW at 450 eV, in the DFT code. The learned potential PET-MAD searched for the face's reconstruction and the film's placing, and DFT relaxed the lowest that it found, with the ceramic's lower half held and the film's outer layers rigid. There is no dipole correction. Each material's crystal and surface energy, and an insulator's band edges, were calculated once beforehand, and aren't among this design's timed runs.", "check_against_measurements": {"summary": "This method failed its check. On 45 pairs that would react, changes in the work of adhesion were 1.3 J/m² from those of liquid drops, mostly read at second hand, where 0.45 was allowed and predicting none gives 0.94. Under half of the large changes had the right sign. The drops' works were divided by 0.78, for temperature. A real drop lies on the products of its reaction, while this film lies on the unreacted crystal. The angle was not scored, and the height and any barrier are unchecked.", "properties": {}}, "warnings": ["The film is perfectly ordered, and none of its elements is let gather at a face. Its contact angle is only formal."], "work_of_adhesion_J_per_m2": 4.15, "work_to_part_J_per_m2": 4.15, "work_to_part_before_sides_relax_J_per_m2": 4.7, "work_to_part_by_PET_MAD_J_per_m2": 3.45, "given_back_as_sides_relax_J_per_m2": {"film": 0.47, "ceramic": 0.07}, "contact_angle_degrees": 57, "metal_surface_energy_J_per_m2": 2.7, "ceramic_surface_energy_mean_of_both_faces_J_per_m2": 2.97, "first_layer_above_highest_ceramic_atom_angstrom": 1.98, "first_layer_to_nearest_ceramic_atom": {"Al–Si": {"least_angstrom": 2.45, "mean_angstrom": 2.59, "film_atoms": 5, "film_atoms_near_the_least": 5, "near_means_within_angstrom": 0.35}, "Al–W": {"least_angstrom": 3.44, "mean_angstrom": 3.64, "film_atoms": 5, "film_atoms_near_the_least": 3, "near_means_within_angstrom": 0.35}, "Ru–Si": {"least_angstrom": 2.26, "mean_angstrom": 2.32, "film_atoms": 5, "film_atoms_near_the_least": 5, "near_means_within_angstrom": 0.35}, "Ru–W": {"least_angstrom": 3.21, "mean_angstrom": 3.43, "film_atoms": 5, "film_atoms_near_the_least": 4, "near_means_within_angstrom": 0.35}}, "in_the_top_angstrom_of_a_cell_of_the_bare_face": "1 Si", "area_angstrom2": 61.6, "film_principal_strains": [0.0214, -0.037], "angle_as_laid_between_film_shortest_in_plane_bond_and_face_shortest_repeat_degrees": 7.1, "k_mesh": [4, 3, 1], "crystals": ["WSi₂ is indexed in I4/mmm, with a = 3.205 Å, c = 7.796 Å, as DFT relaxed it. It started from the Crystallography Open Database's entry 1532195, which PET-MAD relaxed first.", "RuAl is indexed in Pm-3m, with a = 2.977 Å, as DFT relaxed it. It started from the Crystallography Open Database's entry 1527371, which PET-MAD relaxed first."], "structure_relaxed_by_PET_MAD": {"cell_angstrom": [[3.205, 6.411, 0.0], [-6.411, 6.411, 0.0], [0.0, 0.0, 29.735]], "elements": ["Si", "Si", "Si", "Si", "Si", "Si", "W", "W", "W", "W", "W", "W", "Si", "Si", "Si", "Si", "Si", "Si", "Si", "Si", "Si", "Si", "Si", "Si", "W", "W", "W", "W", "W", "W", "Si", "Si", "Si", "Si", "Si", "Si", "Si", "Si", "Si", "Si", "Si", "Si", "W", "W", "W", "W", "W", "W", "Si", "Si", "Si", "Si", "Si", "Si", "Al", "Al", "Al", "Al", "Al", "Ru", "Ru", "Ru", "Ru", "Ru", "Al", "Al", "Al", "Al", "Al", "Ru", "Ru", "Ru", "Ru", "Ru", "Al", "Al", "Al", "Al", "Al", "Ru", "Ru", "Ru", "Ru", "Ru", "Al", "Al", "Al", "Al", "Al", "Ru", "Ru", "Ru", "Ru", "Ru"], "positions_angstrom": [[-1.603, 4.808, 5.5], [-1.603, 8.013, 5.5], [-1.603, 11.219, 5.5], [-4.808, 8.013, 5.5], [1.602, 4.808, 5.5], [1.602, 8.013, 5.5], [-3.206, 3.206, 6.761], [-3.206, 6.411, 6.761], [-3.206, 9.616, 6.761], [-0.0, 0.0, 6.761], [-0.0, 3.206, 6.761], [-0.0, 6.411, 6.761], [-1.603, 4.808, 8.028], [-1.603, 8.014, 8.028], [-4.808, 4.808, 8.028], [-4.808, 8.014, 8.028], [1.603, 4.808, 8.028], [-1.603, 1.603, 8.028], [-3.205, 3.206, 9.328], [-3.205, 6.411, 9.328], [-3.205, 9.616, 9.328], [0.0, 0.0, 9.328], [-0.0, 3.206, 9.328], [-0.0, 6.411, 9.328], [-1.603, 4.808, 10.631], [-1.603, 8.014, 10.631], [-4.808, 4.808, 10.631], [-4.808, 8.014, 10.631], [1.603, 4.808, 10.631], [-1.603, 1.603, 10.631], [-3.196, 3.201, 11.936], [-3.195, 6.41, 11.938], [-3.207, 9.619, 11.927], [0.005, -0.003, 11.927], [-0.006, 3.206, 11.938], [-0.005, 6.415, 11.936], [-1.6, 4.807, 13.274], [-1.593, 8.023, 13.271], [-1.578, 11.21, 13.24], [-4.806, 8.011, 13.23], [1.584, 4.814, 13.24], [1.597, 8.002, 13.269], [0.028, 9.609, 14.531], [-3.192, 6.436, 14.506], [-3.25, 9.633, 14.48], [3.251, 6.39, 14.48], [-0.012, 3.18, 14.501], [-0.026, 6.418, 14.533], [-1.6, 4.805, 15.85], [-1.604, 8.256, 15.849], [-1.579, 11.19, 15.768], [-4.809, 8.012, 15.76], [1.582, 4.83, 15.769], [1.613, 7.766, 15.848], [0.625, 3.5, 17.9], [-1.231, 7.284, 18.085], [-3.201, 11.208, 17.927], [1.236, 8.72, 18.09], [-3.816, 6.091, 17.9], [0.204, 1.058, 17.52], [-1.596, 4.796, 18.096], [-3.403, 8.532, 17.518], [0.933, 6.052, 17.676], [-0.926, 9.954, 17.67], [-4.803, 8.001, 19.902], [-0.256, 5.45, 20.06], [-2.239, 9.283, 19.936], [2.248, 6.718, 19.938], [-2.94, 4.14, 20.059], [-0.605, 2.859, 20.037], [-2.591, 6.73, 20.036], [1.947, 4.129, 19.963], [0.003, 8.0, 20.061], [-1.938, 11.872, 19.963], [0.647, 3.509, 22.13], [-1.277, 7.355, 22.13], [-3.2, 11.202, 22.13], [1.288, 8.637, 22.13], [-3.841, 6.073, 22.13], [0.326, 0.944, 22.13], [-1.597, 4.791, 22.13], [-3.521, 8.637, 22.13], [0.967, 6.073, 22.13], [-0.956, 9.92, 22.13], [-4.803, 7.996, 24.235], [-0.315, 5.432, 24.235], [-2.238, 9.278, 24.235], [2.249, 6.714, 24.235], [-2.879, 4.15, 24.235], [-0.636, 2.868, 24.235], [-2.559, 6.714, 24.235], [1.929, 4.15, 24.235], [0.005, 7.996, 24.235], [-1.918, 11.843, 24.235]]}, "structure_relaxed_by_DFT": {"cell_angstrom": [[3.205, 6.411, 0.0], [-6.411, 6.411, 0.0], [0.0, 0.0, 29.735]], "elements": ["Si", "Si", "Si", "Si", "Si", "Si", "W", "W", "W", "W", "W", "W", "Si", "Si", "Si", "Si", "Si", "Si", "Si", "Si", "Si", "Si", "Si", "Si", "W", "W", "W", "W", "W", "W", "Si", "Si", "Si", "Si", "Si", "Si", "Si", "Si", "Si", "Si", "Si", "Si", "W", "W", "W", "W", "W", "W", "Si", "Si", "Si", "Si", "Si", "Si", "Al", "Al", "Al", "Al", "Al", "Ru", "Ru", "Ru", "Ru", "Ru", "Al", "Al", "Al", "Al", "Al", "Ru", "Ru", "Ru", "Ru", "Ru", "Al", "Al", "Al", "Al", "Al", "Ru", "Ru", "Ru", "Ru", "Ru", "Al", "Al", "Al", "Al", "Al", "Ru", "Ru", "Ru", "Ru", "Ru"], "positions_angstrom": [[-1.603, 4.808, 5.5], [-1.603, 8.013, 5.5], [-1.603, 11.219, 5.5], [-4.808, 8.013, 5.5], [1.602, 4.808, 5.5], [1.602, 8.013, 5.5], [-3.206, 3.206, 6.761], [-3.206, 6.411, 6.761], [-3.206, 9.616, 6.761], [-0.0, 0.0, 6.761], [-0.0, 3.206, 6.761], [-0.0, 6.411, 6.761], [-1.603, 4.808, 8.028], [-1.603, 8.014, 8.028], [-4.808, 4.808, 8.028], [-4.808, 8.014, 8.028], [1.603, 4.808, 8.028], [-1.603, 1.603, 8.028], [-3.205, 3.206, 9.328], [-3.205, 6.411, 9.328], [-3.205, 9.616, 9.328], [0.0, 0.0, 9.328], [0.0, 3.206, 9.328], [0.0, 6.411, 9.328], [-1.603, 4.808, 10.631], [-1.603, 8.014, 10.631], [-4.808, 4.808, 10.631], [-4.808, 8.014, 10.631], [1.603, 4.808, 10.631], [-1.603, 1.603, 10.631], [-3.2, 3.201, 11.931], [-3.204, 6.415, 11.936], [-3.208, 9.618, 11.924], [0.003, -0.004, 11.924], [-0.002, 3.2, 11.936], [-0.005, 6.413, 11.931], [-1.603, 4.807, 13.253], [-1.589, 8.02, 13.254], [-1.58, 11.214, 13.231], [-4.809, 8.013, 13.234], [1.581, 4.81, 13.231], [1.59, 8.004, 13.254], [0.029, 9.603, 14.543], [-3.189, 6.443, 14.513], [-3.237, 9.632, 14.492], [3.239, 6.391, 14.491], [-0.018, 3.172, 14.511], [-0.028, 6.418, 14.542], [-1.605, 4.807, 15.804], [-1.604, 8.239, 15.827], [-1.565, 11.205, 15.738], [-4.81, 8.012, 15.751], [1.567, 4.816, 15.736], [1.606, 7.776, 15.829], [0.634, 3.511, 17.874], [-1.208, 7.274, 18.047], [-3.204, 11.208, 17.884], [1.211, 8.73, 18.05], [-3.831, 6.083, 17.874], [0.196, 1.069, 17.509], [-1.599, 4.795, 18.068], [-3.397, 8.525, 17.506], [0.948, 6.059, 17.634], [-0.945, 9.949, 17.632], [-4.805, 8.001, 19.868], [-0.24, 5.461, 20.01], [-2.24, 9.276, 19.898], [2.245, 6.726, 19.899], [-2.96, 4.131, 20.009], [-0.612, 2.872, 19.98], [-2.587, 6.718, 19.98], [1.947, 4.136, 19.924], [0.002, 8.001, 20.015], [-1.942, 11.867, 19.923], [0.645, 3.513, 22.068], [-1.279, 7.359, 22.068], [-3.202, 11.206, 22.068], [1.286, 8.642, 22.068], [-3.843, 6.077, 22.068], [0.324, 0.948, 22.068], [-1.599, 4.795, 22.068], [-3.522, 8.642, 22.068], [0.965, 6.077, 22.068], [-0.958, 9.924, 22.068], [-4.805, 8.0, 24.173], [-0.317, 5.436, 24.173], [-2.24, 9.283, 24.173], [2.247, 6.718, 24.173], [-2.881, 4.154, 24.173], [-0.638, 2.872, 24.173], [-2.561, 6.718, 24.173], [1.927, 4.154, 24.173], [0.004, 8.0, 24.173], [-1.92, 11.847, 24.173]]}, "notes_on_the_results": {"warnings": ["By PET-MAD's energies of known phases, these two would react, by 0.08 eV an atom. This is their contact before any new phase has grown."]}, "run_times": ["search of a film's placings with PET-MAD (94 atoms): 68 s on 16 vCPUs (AMD EPYC).", "r²SCAN+rVV10 relaxation of a slab, 5 runs (40 to 94 atoms): 22 to 160 s each on 16 vCPUs (AMD EPYC)."]}